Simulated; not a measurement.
{"formula": "CdSc2S4", "space_group": "Fd-3m", "property": "a U for most anions' p and metals' d shells, and the gap", "method": {"name": "ACBN0, starting from the crystal as relaxed in r²SCAN", "program": "Octopus 16.4; Quantum ESPRESSO 7.5", "run_in": "PBEsol+U by ACBN0", "as_run": ["Octopus calculated a U, less its J, for each shell below, from its own orbitals and occupations by ACBN0, self-consistently in PBEsol, without spin or spin–orbit coupling and with no atom moved."], "by_quantity": ["band gap: PBEsol with ACBN0's U's"], "in_general": "ACBN0 gives most anions' p shells and most metals' filled or filling d shells a U, from their Hartree–Fock energy, self-consistently in PBEsol without spin–orbit coupling. Its orbitals aren't orthogonalised, which can change gaps by 1 eV. A magnet starts from its ground state's order, and its orbitals' states aren't searched. On 67 crystals, four magnetic, our tests missed measured gaps by 0.5 eV on average, and by up to 2.4. Octopus calculates the U's and the bands, and Quantum ESPRESSO checks the gap with the same U's. Our own scripts read the gaps from them."}, "notes": ["Octopus calculated a U, less its J, for each shell below, from its own orbitals and occupations by ACBN0, self-consistently in PBEsol, without spin or spin–orbit coupling and with no atom moved.", "Hubbard U: Cd 4d 6.48, Sc 3d 0.49 and S 3p 4.96 eV. No other shell gets one. A state counts towards a U by its share on that shell, so the U is smaller, often by half, where the shell's band mixes with another.", "The band edges were sought on the k-mesh, and at the ground state's own edges and nearest valleys."], "values": {"band_gap_by_ACBN0_in_eV": 2.0, "mean_U_of_the_most_electronegative_anion's_p_shell_by_ACBN0_in_eV": 5.0}, "structure": {"origin_choice": 2, "cell": {"a": 10.774}, "sites": [["Cd", "8a", 0.125, 0.125, 0.125], ["Sc", "16d", 0.5, 0.5, 0.5], ["S", "32e", 0.2603, 0.2603, 0.2603]], "relaxed_in": "r²SCAN", "starting_structure": "a calculated one from the Materials Project"}, "notes_on_the_results": {"notes": ["Band gap: those U's give 2.00 eV (Quantum ESPRESSO, which checks it, gives 2.04 eV). It is direct. In plain PBEsol, on the same structure, the gap is 0.81 eV."]}, "run_times": {"this_calculation": ["Octopus, PBEsol ACBN0 self-consistent DFT+U ground state with a second run without U (14 atoms, 2×2×2 k-mesh, 46×46×46 real-space grid): 32 min on 16 vCPUs (AMD EPYC)."]}}